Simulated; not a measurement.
{"material": "ZrO2 with Si on 6.25% of the cation sites, as a (111) film at +3% biaxial strain", "wanted": "its permittivity, stiffness and piezoelectric constants", "series": ["Fluorite oxides with 2 Si on cation sites, in a cell of 32 formula units, as a (111) film at +3% strain: the host changes", "ZrO2 with 2 Si on cation sites, in a cell of 32 formula units, as a (111) film: the strain changes", "ZrO2 with 2 X on cation sites, in a cell of 32 formula units, as a (111) film at +3% strain: the element X changes"], "method": "Plane-wave PAW DFT in our DFT code, at 0 K, in a neutral periodic cell of 32 formula units, Zr30Si2O64, with a smooth cutoff centred at 570 eV (510 in HSE06). Structures were searched with the learned potential PET-MAD, and relaxed on the forces of r²SCAN+rVV10. The cations are in one fixed quasi-random arrangement. The search for the tetragonal phase leans against forms in which Hf and Zr lose their eighth bond, so such a form can lie lower. The film is a bulk cell with no surfaces, whose plane is held at this strain from the same composition's stress-free polar phase (positive is tensile). It can stretch and shear out of that plane. The other phases are clamped to that plane, each in the lowest of the orientations that fit it best. One that wasn't found may last in an orientation that fits less well. Values in r²SCAN, PBEsol and LDA are each relaxed again in that functional, on its own lattice. Gaps are between the last filled and the first empty level on four k-points that include Γ, after a search for lower electronic states, and HSE06's are on the r²SCAN+rVV10 structures. Optical permittivities and Born charges are by perturbation theory, on k-points that our DFT code refines. The ions' harmonic response, the stiffness and the Berry phases are by finite differences on the k-point (¼, ¼, ¼).", "definitions": "Permittivities are relative and at fixed strain, stiffnesses are at fixed field, and piezoelectric constants are the proper ones. All are those of one domain, with no part from moving walls, hopping defects or a change of phase. Axes 1, 2 and 3 are x, y and z, which lie along or near each cell's a, b and c. In the polar phase a is the long axis, and c points along the polarisation as counted from the fluorite structure. The tetragonal phase has a cell like the fluorite's, and its fourfold axis is that of its largest shift, which is usually a. d33f is along the normal of the film, with the plane across it clamped. A mean is a third of the trace. Stiffnesses are the slopes of the stress in the strained state, and C13 is that of σ3. The effective polar frequency is that at which one vibration with all the Born charges' strength would give the ions' part of the permittivity. The shifts are means along axis 3, for a field or a strain along it, and linearity is tested only there. Coordinations are Hoppe's effective ones.", "known_errors": ["Mean errors of r²SCAN+rVV10 against measurements at room temperature, with marks that were set beforehand: monoclinic and polar fluorites' static permittivity, 17% on 4 values (mark 25%); bulk yttria-stabilised zirconia's static permittivity, 21% on 4 values (mark 20%) and 44% on 1 change with doping, which misses; doped tetragonal and cubic films' static permittivity, 41% on 6 values (mark 25%), which misses; yttria-stabilised zirconia's optical permittivity, 9% on 1 value (mark 10%).", "For HfO2 and its alloys alone, the sizes were off by these amounts: static permittivity −31 to +145% (8 values).", "For ZrO2 and its alloys alone, the sizes were off by these amounts: static permittivity −11 to +27% (6 values); optical permittivity +9% (1 value).", "Laboratories differ by up to about half on these permittivities. Stiffnesses, piezoelectric constants, strained films and uncompensated vacancies weren't checked against measurements.", "Against denser k-meshes, in one or two doped cells, the semilocal permittivities, stiffnesses and e33 moved by 0.2% at most, and the shears' e by under 2%, but the one k-point splits tetragonal HfO2's two equal principal values by up to 6%.", "In 16 polar cells VASP, along our DFT code's patterns of shifts, differed on average by 2.9% in the ions' part of ε33, 3.7% in e33 and 0.6% in C33.", "In 3 doped hafnias, the standard deviation between two or three quasi-random arrangements was 0 to 2% in the monoclinic phase's mean static permittivity, 1 to 5% in the polar one's, 18 to 39% in the tetragonal one's and 7 to 43% in e33.", "In 5 doped zirconias, the standard deviation between two or three quasi-random arrangements was 0 to 1% in the monoclinic phase's mean static permittivity, 1 to 10% in the polar one's, 2 to 7% in the tetragonal one's and 3 to 32% in e33."], "doubts": ["Some of these results are doubtful; see the notes after them."], "phases": {"polar orthorhombic (Pca2₁)": {"not_found": "It distorted past our own limits for counting it as that phase, or changed its variant. It ended 0.32 Å rms from the pure polar phase, with 4 atoms over 0.7 Å from its sites, and 40% of the way to the tetragonal phase."}, "tetragonal (P4₂/nmc)": {"orientation": "It has its fourfold axis at about 55° to the film's normal.", "mean_static_permittivity": {"r²SCAN+rVV10": 29.1, "r²SCAN": 29.6, "PBEsol": 30.2, "LDA": 28.8}, "static_permittivity_normal_to_the_film": {"r²SCAN+rVV10": 22.9, "r²SCAN": 23.3, "PBEsol": 23.9, "LDA": 22.6}, "static_permittivity's_principal_values": {"r²SCAN+rVV10": [20.8, 26.3, 40.1], "r²SCAN": [21.1, 26.4, 41.4], "PBEsol": [22.0, 27.8, 40.7], "LDA": [21.1, 27.2, 38.2]}, "mean_optical_permittivity": {"r²SCAN+rVV10": 4.9, "r²SCAN": 4.88, "PBEsol": 5.34, "LDA": 5.33}, "gap_eV": {"r²SCAN+rVV10": 4.43, "r²SCAN": 4.43, "PBEsol": 3.9, "LDA": 3.89, "HSE06": 5.58}, "lattice_constants_A": {"r²SCAN+rVV10": [5.251, 5.094, 5.17], "r²SCAN": [5.267, 5.105, 5.183], "PBEsol": [5.227, 5.082, 5.164], "LDA": [5.175, 5.046, 5.128]}, "share_of_Hf_and_Zr_with_eight_bonds_of_those_that_vacancies_allow": {"r²SCAN+rVV10": 0.27, "r²SCAN": 0.27, "PBEsol": 0.27, "LDA": 0.27}, "what_explains_them_in_r²SCAN+rVV10": {"angles_deg": [91.7, 92.9, 93.6], "volume_per_cation_site_A3": 34.44, "density_g_per_cm3": 5.751, "by_element": {"Si": {"coordination": 4.0, "bond_A": 1.666, "bader_charge_e": 3.31, "mean_born_charge_e": 3.8, "shift_against_O_pm_per_MV_per_cm": 0.22}, "Zr": {"coordination": 6.3, "bond_A": 2.141, "bader_charge_e": 2.69, "mean_born_charge_e": 5.34, "shift_against_O_pm_per_MV_per_cm": 1.19}, "O": {"coordination": 2.9, "bond_A": 2.08, "bader_charge_e": -1.37, "mean_born_charge_e": -2.62}}, "mean_stress_in_the_plane_GPa": 4.8, "anions'_mean_tetragonal_shift_along_a_b_c_A": [0.33, 0.0, 0.09], "effective_polar_frequency_per_cm": 273, "ions'_part_of_the_permittivity_33": {"linear": 27.0, "between fields of ±1 MV/cm": 27.1}}}, "monoclinic (P2₁/c)": {"orientation": "It has its long axis (when stress-free) at about 55° to the film's normal, its twofold axis at about 55° to the film's normal and the normal within its obtuse angle.", "mean_static_permittivity": {"r²SCAN+rVV10": 22.9, "r²SCAN": 21.1, "PBEsol": 22.2, "LDA": 20.8}, "static_permittivity_normal_to_the_film": {"r²SCAN+rVV10": 20.9, "r²SCAN": 20.8, "PBEsol": 21.8, "LDA": 20.6}, "static_permittivity's_principal_values": {"r²SCAN+rVV10": [18.6, 23.7, 26.4], "r²SCAN": [17.0, 22.0, 24.4], "PBEsol": [17.9, 23.8, 25.0], "LDA": [16.9, 22.0, 23.3]}, "mean_optical_permittivity": {"r²SCAN+rVV10": 4.9, "r²SCAN": 4.85, "PBEsol": 5.33, "LDA": 5.33}, "gap_eV": {"r²SCAN+rVV10": 4.09, "r²SCAN": 4.12, "PBEsol": 3.53, "LDA": 3.54, "HSE06": 5.2}, "lattice_constants_A": {"r²SCAN+rVV10": [5.198, 5.3, 5.002], "r²SCAN": [5.227, 5.305, 5.018], "PBEsol": [5.187, 5.291, 4.986], "LDA": [5.131, 5.261, 4.947]}, "what_explains_them_in_r²SCAN+rVV10": {"angles_deg": [91.2, 95.5, 91.9], "volume_per_cation_site_A3": 34.27, "density_g_per_cm3": 5.78, "by_element": {"Si": {"coordination": 4.9, "bond_A": 1.778, "bader_charge_e": 3.28, "mean_born_charge_e": 4.25, "shift_against_O_pm_per_MV_per_cm": 1.04}, "Zr": {"coordination": 6.5, "bond_A": 2.137, "bader_charge_e": 2.68, "mean_born_charge_e": 5.29, "shift_against_O_pm_per_MV_per_cm": 0.74}, "O": {"coordination": 3.1, "bond_A": 2.092, "bader_charge_e": -1.36, "mean_born_charge_e": -2.61}}, "mean_stress_in_the_plane_GPa": 0.9, "effective_polar_frequency_per_cm": 321, "ions'_part_of_the_permittivity_33": {"linear": 19.5, "between fields of ±1 MV/cm": 19.7}}}}, "changes": {"from": "ZrO2 with Si on 6.25% of the cation sites, as a (111) film at 0% biaxial strain", "the tetragonal phase's static permittivity normal to the film, with its fourfold axis at about 55° to the film's normal": {"r²SCAN+rVV10": -17.3, "r²SCAN": -24.3, "PBEsol": -13.9, "LDA": -9.4, "methods_agree_on_the_sign": "yes"}}, "r²SCAN+rVV10_structure_of_the_tetragonal_phase": {"cell_A": [[10.499, -0.221, -0.097], [-0.432, 10.179, -0.097], [-0.432, -0.221, 10.328]], "fractional_positions": {"Si": "0.0038 0.9980 0.0166; 0.2467 0.5000 0.2320", "Zr": "0.0231 0.0088 0.5062; 0.0107 0.2565 0.2423; 0.9902 0.2526 0.7354; 0.9975 0.5046 0.0138; 0.0015 0.5186 0.4988; 0.9828 0.7756 0.2701; 0.9921 0.7601 0.7728; 0.2530 0.9935 0.2348; 0.2490 0.9794 0.7498; 0.2399 0.2415 0.0063; 0.2604 0.2455 0.5132; 0.2274 0.4892 0.7424; 0.2678 0.7224 0.9785; 0.2584 0.7380 0.4758; 0.4926 0.0083 0.9952; 0.4894 0.0071 0.4962; 0.4856 0.2633 0.2693; 0.4885 0.2622 0.7723; 0.5191 0.4977 0.0130; 0.5152 0.4963 0.5186; 0.5035 0.7431 0.2509; 0.5116 0.7406 0.7504; 0.7315 0.0004 0.2356; 0.7353 0.0018 0.7300; 0.7650 0.2347 0.9793; 0.7620 0.2359 0.4763; 0.7580 0.4898 0.2534; 0.7612 0.4909 0.7524; 0.7471 0.7549 0.9977; 0.7390 0.7574 0.4982", "O": "0.1688 0.1531 0.1727; 0.0984 0.1645 0.4066; 0.1517 0.1268 0.6504; 0.1013 0.0852 0.9274; 0.0818 0.3449 0.0759; 0.1492 0.4128 0.3212; 0.0988 0.3712 0.5982; 0.1521 0.3336 0.8420; 0.1765 0.5928 0.1200; 0.0873 0.6554 0.3849; 0.1663 0.6206 0.6115; 0.1051 0.6029 0.8765; 0.0741 0.9052 0.1286; 0.1455 0.8952 0.3721; 0.0843 0.8774 0.6371; 0.1632 0.8426 0.8637; 0.4033 0.1367 0.1223; 0.3485 0.1154 0.3806; 0.4033 0.1416 0.6213; 0.3474 0.1185 0.8756; 0.3359 0.3962 0.1554; 0.3994 0.3606 0.4107; 0.3557 0.3859 0.6501; 0.3976 0.3636 0.9112; 0.4234 0.6472 0.0860; 0.3329 0.6117 0.3259; 0.4151 0.6486 0.5837; 0.3572 0.6208 0.8384; 0.3312 0.8863 0.0945; 0.3947 0.8642 0.3562; 0.3334 0.8956 0.5955; 0.4086 0.8720 0.8537; 0.6583 0.1166 0.0951; 0.5971 0.1234 0.3513; 0.6507 0.1161 0.5934; 0.5985 0.1188 0.8530; 0.5923 0.3815 0.1535; 0.6521 0.3793 0.3956; 0.5999 0.3819 0.6552; 0.6534 0.3746 0.8973; 0.6670 0.6226 0.1314; 0.5917 0.6260 0.3815; 0.6623 0.6248 0.6332; 0.6060 0.6213 0.8790; 0.5836 0.8754 0.1172; 0.6446 0.8768 0.3696; 0.5882 0.8732 0.6154; 0.6589 0.8721 0.8671; 0.9147 0.1018 0.0932; 0.8529 0.1345 0.3374; 0.8949 0.1121 0.5985; 0.8512 0.1374 0.8379; 0.8473 0.3614 0.1263; 0.9031 0.3796 0.3730; 0.8472 0.3564 0.6273; 0.9021 0.3827 0.8680; 0.9194 0.6118 0.1541; 0.8419 0.6261 0.3949; 0.9172 0.6025 0.6531; 0.8558 0.6338 0.8924; 0.8272 0.8508 0.1626; 0.8933 0.8772 0.4102; 0.8355 0.8495 0.6649; 0.9177 0.8864 0.9227"}}, "notes_on_the_results": {"doubts": ["In every method the tetragonal cell has distorted with the cell's own period, and only 27% of the Hf and Zr that could have eight bonds keep them. That can halve its permittivity."]}, "run_times": ["one phase's search with PET-MAD, and its r²SCAN+rVV10 relaxations in our DFT code, 6 runs (96 atoms): 314 to 563 s each on 4 vCPUs (AMD EPYC).", "one phase's r²SCAN+rVV10 relaxations in our DFT code as a clamped film, with starts and steps from PET-MAD, 3 runs (96 atoms): 250 to 649 s each on 8 vCPUs (AMD EPYC, Intel Xeon).", "r²SCAN+rVV10 relaxations and responses to fields and strains, for 2 phases, in our DFT code (96 atoms): 1,560 s on 16 vCPUs (AMD EPYC).", "the phases relaxed again in r²SCAN, in our DFT code, with steps from PET-MAD (96 atoms): 334 s on 8 vCPUs (Intel Xeon).", "r²SCAN relaxations and responses to fields and strains, for 2 phases, in our DFT code (96 atoms): 1,411 s on 16 vCPUs (Intel Xeon).", "the phases relaxed again in PBEsol, in our DFT code, with steps from PET-MAD (96 atoms): 149 s on 8 vCPUs (Intel Xeon).", "PBEsol relaxations and responses to fields and strains, for 2 phases, in our DFT code (96 atoms): 705 s on 16 vCPUs (AMD EPYC).", "the phases relaxed again in LDA, in our DFT code, with steps from PET-MAD (96 atoms): 480 s on 8 vCPUs (Intel Xeon).", "LDA relaxations and responses to fields and strains, for 2 phases, in our DFT code (96 atoms): 712 s on 16 vCPUs (Intel Xeon).", "HSE06 single points in our DFT code, with a search for lower electronic states (96 atoms): 656 s on 16 vCPUs (AMD EPYC)."]}